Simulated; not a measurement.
{"formula": "CuAuTeSe3", "space_group": "P2_1/m", "property": "Bader charges", "method": {"name": "r²SCAN, with Bader's analysis of the density", "program": "our DFT code", "known_error": "In our tests on over 100 crystals, our DFT code's and VASP's mean charges of an element differed by 0.01 e in the median, and by about 0.3 e at most, in perchlorates, where our DFT code's match a calculation with all the electrons."}, "notes": ["Sites are numbered by element in the order of the structure's list, and are given only where an element's atoms differ by 0.05 e or more.", "A Bader charge is not an oxidation state: in a salt it's usually smaller, and in an alloy it also counts how the atoms share the space.", "Our own script averages the atoms' charges, and gives any maximum of the density on a bond between two like atoms of a non-metal or metalloid to those atoms.", "Electrons between the atoms, as in an electride, count as an atom's unless the density has a maximum there.", "The values leave out spin–orbit coupling.", "The remaining notes are on the crystal's structure and ground state.", "The ground state's two gaps alone don't show whether spin–orbit coupling has inverted the bands.", "r²SCAN puts Cu's and Ag's filled d levels too high, so such a compound's gap is typically 0.6 to 1.1 eV too narrow, and can close."], "values": {"mean_charges_e": {"Cu": 0.38, "Au": -0.05, "Te": 0.03, "Se": -0.12}, "charges_of_unlike_sites_e": {"Se1": -0.08, "Se2": -0.14}, "mean_basin_volumes_Å3": {"Cu": 15.5, "Au": 23.1, "Te": 30.3, "Se": 26.0}}, "structure": {"cell": {"a": 4.752, "b": 7.524, "c": 8.282, "beta": 96.91}, "sites": [["Cu", "2e", 0.4282, 0.25, 0.3453], ["Au", "2a", 0, 0, 0], ["Te", "2e", 0.6301, 0.25, 0.069], ["Se", "2e", 0.5705, 0.25, 0.6304], ["Se", "4f", 0.106, 0.5036, 0.3043]], "relaxed_in": "r²SCAN", "starting_structure": "a calculated one, made by putting other elements into a structure from the Materials Project or the Crystallography Open Database and relaxing it with the learned potential PET-OMat"}, "ground_state": {"method": "r²SCAN", "program": "our DFT code", "energy_above_hull_meV_per_atom": 45, "magnetic_order": "none"}, "run_times": {"this_property": ["Our DFT code, r²SCAN single point with Bader charges (12 atoms, 300 k-points): 37 s on 16 vCPUs (AMD EPYC)."]}}